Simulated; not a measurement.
{"formula": "Tl2CdZnF6", "space_group": "P4/mmm", "property": "Bader charges", "method": {"name": "r²SCAN, with Bader's analysis of the density", "program": "our DFT code", "known_error": "In our tests on over 100 crystals, our DFT code's and VASP's mean charges of an element differed by 0.01 e in the median, and by about 0.3 e at most, in perchlorates, where our DFT code's match a calculation with all the electrons."}, "notes": ["A Bader charge is not an oxidation state: in a salt it's usually smaller, and in an alloy it also counts how the atoms share the space.", "Our own script averages the atoms' charges, and gives any maximum of the density on a bond between two like atoms of a non-metal or metalloid to those atoms.", "The values leave out spin–orbit coupling.", "The remaining notes are on the crystal's structure and ground state.", "Without spin–orbit coupling, the gap in r²SCAN of a halide of Tl or Pb is typically about 10% too narrow.", "With spin–orbit coupling a gap in r²SCAN is usually too narrow, so it needn't be nearer the real one than the gap without."], "values": {"mean_charges_e": {"Tl": 0.89, "Cd": 1.5, "Zn": 1.51, "F": -0.8}, "mean_basin_volumes_Å3": {"Tl": 26.4, "Cd": 13.3, "Zn": 8.8, "F": 13.6}}, "structure": {"cell": {"a": 4.3, "c": 8.456}, "sites": [["Tl", "2g", 0, 0, 0.2637], ["Cd", "1c", 0.5, 0.5, 0], ["Zn", "1d", 0.5, 0.5, 0.5], ["F", "2e", 0, 0.5, 0.5], ["F", "2f", 0, 0.5, 0], ["F", "2h", 0.5, 0.5, 0.2702]], "relaxed_in": "r²SCAN", "starting_structure": "a calculated one from the Alexandria database"}, "ground_state": {"method": "r²SCAN", "program": "our DFT code", "energy_above_hull_meV_per_atom": 12, "magnetic_order": "none"}, "run_times": {"this_property": ["Our DFT code, r²SCAN single point with Bader charges (10 atoms, 216 k-points): 8 s on 4 vCPUs (Intel Xeon)."]}}